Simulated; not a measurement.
{"formula": "Y5Si4", "space_group": "Pnma", "property": "vacancy", "of": {"defect": "Y vacancy", "site": ["Y", "4c", 0.1411, 0.25, 0.0099], "charge": 0}, "method": {"name": "r²SCAN supercell, relaxed in a fixed cell", "program": "dft", "known_error": "In 25 pure metals the vacancy's energy was 0.3 eV from the measured one on average and up to 1.1 eV off; no alloy or metallic compound was checked, and of magnetic compounds only two oxides, whose O vacancies were 0.3 and 0.9 eV too high."}, "notes": ["It is in a ferromagnetic supercell of 72 atoms that repeats every 10.7 Å.", "In the compound the chemical potential of Y is at most its element's, and wherever it is lower, the vacancy costs less by as much.", "An element's sites are numbered in the order in which the structure lists them."], "caution": "The crystal's structure or ground state is in some doubt; see the notes after the results.", "values": {"formation_energy_with_its_atom_put_in_its_element_eV": 1.71, "the_same_with_no_atom_moved_eV": 2.22, "element_as": "hcp Y (space group P6_3/mmc, ferromagnetic in r²SCAN, unlike the real metal; the moments lower it by about 40 meV per atom)", "change_of_net_moment_muB": -2.9}, "structure": {"cell": {"a": 7.468, "b": 14.657, "c": 7.683}, "sites": [["Y", "4c", 0.1411, 0.25, 0.0099], ["Y", "8d", 0.0333, 0.598, 0.6835], ["Y", "8d", 0.1862, 0.622, 0.1788], ["Si", "4c", 0.0173, 0.25, 0.6012], ["Si", "4c", 0.2561, 0.25, 0.375], ["Si", "8d", 0.1406, 0.0416, 0.9743]], "relaxed_in": "r²SCAN", "starting_structure": "a calculated one from the Materials Project"}, "ground_state": {"method": "r²SCAN", "program": "dft", "energy_above_hull_meV_per_atom": 12, "magnetic_order": "ferromagnetic", "kind_of_order_is_decided_in_this_method": false}, "notes_on_the_results": {"notes": ["Of the sites that DFT relaxed, the cheapest is Y1.", "Relaxing moves the nearest atoms: 6 Si by 0.04 to 0.16 Å outwards; 6 Y by 0.14 Å inwards on average.", "A learned potential (PET-OMat) gave DFT its first guesses, and found no other low minimum by pushing the atoms around this vacancy. Also relaxed: Y3, 1.11 eV higher (its largest move is Y's 0.21 Å). That comparison is only on the relaxation's coarser k-points. A further site was relaxed only with that potential, which puts Y2 higher, though it can misrank them.", "The remaining notes are on the crystal's structure and ground state.", "The magnetic order is undecided, since the lowest states are too close to rank with confidence. DFT often gives a metal weak moments that the real one lacks, so this one's may not be real."]}, "run_times": {"this_property": ["The learned potential PET-OMat, relaxations of a supercell with a vacancy (71 atoms, 3 defect positions): 31 s on 16 vCPUs (AMD EPYC).", "r²SCAN relaxation in a fixed cell, 3 runs (16 k-points, spin-polarised): from 4.5 min (71 atoms, 5 steps) to 6.8 min (71 atoms, 4 steps) on 16 vCPUs, summing to 16 min.", "r²SCAN single point, 4 runs (spin-polarised): from 45 s (36 atoms, 32 k-points) to 3.5 min (71 atoms, 16 k-points) on 16 vCPUs (AMD EPYC), summing to 9.7 min.", "r²SCAN single point (71 atoms, 108 k-points, spin-polarised): 5.8 min on 32 vCPUs (AMD EPYC).", "Together these used 10 vCPU-hours.", "Its runs, timed or not, include those on the perfect crystal, but not any shared ones behind its element's energy."]}}